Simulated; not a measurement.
{"title": "Selective deposition: a molecule's loss from a full layer of CF₃COOH [trifluoroacetic acid] on amorphous SiO₂ with 4.1 OH per nm², by heat", "notation": "A star marks what is bound to the surface. Where an atom or a bond is called the face's, it may be the layer's.", "scope": "Only a few sorts of loss were searched, and “the by-product” is whatever leaves the layer. The molecule's going back as it came isn't among them. A step that takes a proton of the face's was tried only for a molecule with one nearby. No other isomer of what leaves was searched.", "series": [{"series": "Selective deposition: a molecule's loss from a layer of CF₃COOH [trifluoroacetic acid] on each surface, by heat", "what_changes": "the surface"}, {"series": "Selective deposition: a molecule's loss from a layer of each inhibitor on amorphous SiO₂ with 4.1 OH per nm², by heat", "what_changes": "the inhibitor"}], "method": {"slab": "The slab was cut from a glass that the learned potential PET-MAD-S 1.6 quenched from the melt, and that r²SCAN+rVV10 relaxed to zero stress. Its lower part is held, and the cut bonds there are capped with H or OH. That potential chose which silanols to condense, and annealed the top, and r²SCAN+rVV10 then chose among several forms. It carries a layer of C₂O₂F₃ from CF₃COOH, held by O–Si bonds, in place of some of the face's OH (CF₃COOH + OH* → C₂O₂F₃* + H₂O), with 5 in the cell, or 3.4 per nm². Learned potentials proposed that packing, and it's full by our own criterion. For each sort of loss up to three molecules were tried, from the half that the potential finds better held (or the nearest pairs, for a disulfide), and the easiest is given. A weaker one may go sooner, and the last ones later. For this record DFT relaxed all but the 34 held atoms of the slab's 126 (Si₂₉C₁₀H₇O₆₅F₁₅), in a periodic cell of 12.05 by 12.04 Å at 91° (1.45 nm²) that is 30 Å high.", "dft": "Plane-wave PAW DFT, with a cutoff of 570 eV (around which the plane waves fade out), the Γ point alone, Gaussian smearing of 0.01 eV and a dipole correction. Each gas is one molecule in a box, at the same cutoff. Structures were converged on r²SCAN+rVV10's own forces, to 0.03 eV/Å unless a doubt says otherwise, by our optimiser, in which a learned potential only chooses the next point. Each energy is then a single point with a search for lower electronic states, magnetic ones included. The values in HSE06-D3(BJ), optB88-vdW, rev-vdW-DF2 and ωB97M-V are such single points on r²SCAN+rVV10's structures, and not those methods' own minima or saddles.", "search_for_reactions": "The sorts of reaction were chosen by rule, from the molecule's groups and the face's sites. Each was searched with the potential PET-MAD (PET-MAD-S 1.6, learned from r²SCAN without spin), with D3(BJ) added, from many conformers at a few sites of each kind, by climbing from half-made bonds and by driving them. DFT followed the likeliest paths of the likeliest sorts, going by their tops and by how firmly their products are held. A product is its own path's, and a lower one may lie at another site. A saddle has a negative curvature in DFT, and was followed down on both sides. No barrier was searched for between the layer and a path's own start. A lower path, or another reaction altogether, may exist.", "warnings": "The optimiser's points go through the program's interface for dynamics, which can warn of a trajectory's energy whenever the search jumps to an unrelated structure. A real change of electronic state at a given structure shows against its single point, and is then listed as a doubt.", "states": "All of these are r²SCAN+rVV10's, unless a key names another method. An atom's number is its place in the cell, and a bonded neighbour is any atom within about 1.3 times the sum of the covalent radii, which at a saddle can be a mere contact. Energies count from the surface before the step, with any arriving gas far away. An imaginary wavenumber is from DFT's curvature along a direction that the optimiser's model gave, so its size is a lower limit. A slab's gap and edges are those of the whole thin slab at its k-points, surface states and underside included, so they aren't the material's own. Where a molecule has no bound empty level, its LUMO is a state of its box. The dipole is the whole cell's, and is positive where its positive end is on top. Lists of vibrations hold the other atoms still, and so can give a smaller imaginary one. Positions are those of the molecule and the atoms that hold it, with the vacuum along +z."}, "known_errors": ["This method's transition states missed our check against measurements: r²SCAN+rVV10 put 18 of 19, mostly of small molecules on silicon and metals, lower against the gas than experiments do, and was off by 0.38 eV on average (76% of their mean size, or 3.7 decades in a rate at 250 °C), and rev-vdW-DF2 by 0.30 eV (59%). A second check judged r²SCAN+rVV10's mean errors by pass marks that we fixed beforehand. Its measurements are mostly of small molecules, and its desorptions mostly of weakly bound ones, near 200 K. The 55 free-energy barriers to desorption from metals were 22% off, mostly too high, which passes, but is no better than guessing one value for all (rev-vdW-DF2 was 30% off, mostly too low, and misses). Without Au and Ag r²SCAN+rVV10's error is 32%, which would miss. The 31 on bare oxides and graphite were 18% off, which passes (rev-vdW-DF2 was 29% off, and misses). The 20 prefactors of desorption were 1.5 decades off, mostly too high, which only just passes, but is no better than guessing one value for all. The 16 free-energy barriers to a first reaction on metals were 26% off, mostly too low, which misses (rev-vdW-DF2 was 26% off, mostly too low, and misses). The 14 free-energy barriers to a layer's decomposition on metals were 51% off, mostly too high, which misses, and is no better than guessing one value for all (rev-vdW-DF2 was 50% off, and misses). The worst was four times too high, in a perfect layer that left its fragments no free site, and 3 more layers gave no value. The 10 chances that a precursor reacts at a collision were 4.2 decades off, too high in 8, which misses, and is no better than guessing one value for all (rev-vdW-DF2 was 4.0 decades off, too high in 8, and misses). About half of those references are our estimates from the dose that saturates a face, whereas the calculation is for its best site. The 12 chances that H₂ or CH₄ reacts at a collision with a metal were 1.6 decades off, too high in 12, which passes (rev-vdW-DF2 was 1.0 decades off, too high in 10, and passes). The 43 full layers' densities were 27% off, which misses. On metals the outcome was right for 42 of 43 molecules that react on heating, and 18 of 27 that leave whole, which misses. Another 5 of its slowest cases hadn't ended. No rate was checked for a precursor of Mo, Ru or Hf, on a native oxide, or for any precursor on a layer.", "Outside the rates, energies are electronic ones, extrapolated to no smearing, with no zero-point, thermal or entropy terms and no spin–orbit coupling. They hold for this slab and coverage, and the slab's size wasn't varied for this case.", "The layer is one small, perfect patch, and its neighbours' rearranging adds noise to every energy. A molecule beside a gap, a step or an earlier loss may go much sooner. One that has made further bonds to the face or to its neighbours, which this layer leaves out, may go much later.", "These are calculated steps on ideal slabs, and no forecast of whether or where a film grows, even where the methods agree. A rule that we built on such steps called 22 of 50 published cases of selective deposition rightly (44%), where always saying “no selectivity” gets 25.", "The SiO₂ slab isn't in its lowest form. The values here count from the slab as it was prepared, unless they say otherwise."], "doubts": ["This is one patch of 1.5 nm² of one glass, whose sites differ from each other and from other patches'. It has strained small rings, and hollows about 5 Å deep.", "Some of these results are doubtful; see the notes after them."], "reactions": [{"sort": "leaving with a proton of the face's", "equation": "C₂F₃O₂* + H* → CF₃COOH", "reacting_bonds": {"where_the_path's_search_began": "with the proton of an OH bonded to one Si, for the third molecule that was tried", "bonds_to_form": ["H91–O99", "O90–Si74"], "bonds_to_break": ["O90–H91", "O101–Si74"]}, "outcome": "One saddle was found on the path. After that the atoms had to be dragged into the product's bonding, and fell out of it when they were let go, so the path's end is no minimum. The path's end lies 0.40 eV above the saddle, so the whole step needs more than its barrier. DFT relaxed another start at this site to a minimum with the by-product still adsorbed, and that gives the products on the surface. No way to it was joined.", "doubts": ["Some of these results are doubtful; see the notes after them."], "values": [{"quantity": "energy of the highest saddle, from the surface before it", "eV": {"HSE06-D3(BJ)": 0.67, "optB88-vdW": 0.54, "rev-vdW-DF2": 0.48, "ωB97M-V": 0.74}}, {"quantity": "reaction energy with all the products on the surface, from the surface before it", "eV": {"r²SCAN+rVV10": 0.73, "HSE06-D3(BJ)": 0.8, "optB88-vdW": 0.54, "rev-vdW-DF2": 0.54, "ωB97M-V": 0.73}, "agreement": "The slab's 5 methods with dispersion agree on the sign, and span 0.26 eV, or 36% of r²SCAN+rVV10's value."}, {"quantity": "reaction energy with the by-product in the gas, from the surface before it", "eV": {"r²SCAN+rVV10": 1.47, "HSE06-D3(BJ)": 1.39, "optB88-vdW": 1.31, "rev-vdW-DF2": 1.15, "ωB97M-V": 1.44}, "agreement": "The slab's 5 methods with dispersion agree on the sign, and span 0.32 eV, or 22% of r²SCAN+rVV10's value."}, {"quantity": "desorption energy of the by-product, which includes the surface's relaxation afterwards, with no barrier searched for"}], "notes": ["Where two minima follow each other on the path, the saddle between them wasn't located. They can differ in conformation or in bonding."], "states": [{"state": "the path's start", "is": "a minimum", "energy_eV": 0.14, "lengths_Å": {"H91–O99": 1.83, "O90–Si74": 2.73, "O90–H91": 0.98, "O101–Si74": 1.66}}, {"state": "the saddle", "is": "a saddle", "lengths_Å": {"H91–O99": 1.12, "O90–Si74": 1.91, "O90–H91": 1.31, "O101–Si74": 1.8}, "angles_deg": {"O90–H91–O99": 158, "H91–O90–Si74": 100, "O101–Si74–O90": 85}, "imaginary_wavenumber_per_cm": 196, "bonded_neighbours_Å": {"Si74": "O78 1.65, O63 1.65, O77 1.68, O101 1.80, O90 1.91", "O90": "Si72 1.63, Si74 1.91", "H91": "O99 1.12", "O99": "H91 1.12, C100 1.26", "O101": "C100 1.26, Si74 1.80"}, "bader_charges_e": {"Si74": 3.36, "O90": -1.59, "H91": 0.65, "O99": -1.18, "O101": -1.33}, "gap_eV": {"r²SCAN+rVV10": 4.42, "HSE06-D3(BJ)": 5.84}, "dipole_e_Å": -0.76}, {"state": "intermediate 1", "is": "a minimum", "energy_eV": 0.62, "lengths_Å": {"H91–O99": 1.04, "O90–Si74": 1.83, "O90–H91": 1.51, "O101–Si74": 1.85}}, {"state": "the path's end", "is": "no minimum, but the point to which the atoms were dragged", "energy_eV": 1.03, "lengths_Å": {"H91–O99": 0.98, "O90–Si74": 1.65, "O90–H91": 4.43, "O101–Si74": 3.48}}, {"state": "the surface after the step", "is": "a minimum", "lengths_Å": {"O90–Si74": 1.65}, "bonded_neighbours_Å": {"Si74": "O63 1.62, O78 1.63, O90 1.65, O77 1.65", "O90": "Si72 1.64, Si74 1.65"}, "bader_charges_e": {"Si74": 3.35, "O90": -1.66}, "gap_eV": {"r²SCAN+rVV10": 5.28, "HSE06-D3(BJ)": 6.76}, "band_edges_from_the_vacuum_eV": {"r²SCAN+rVV10": {"highest_filled": -8.29, "lowest_empty": -3.01}, "HSE06-D3(BJ)": {"highest_filled": -9.26, "lowest_empty": -2.49}}, "dipole_e_Å": -0.92}, {"state": "the leaving gas", "is": "a molecule of C₂HO₂F₃", "lengths_Å": {"H91–O99": 0.97}, "bonded_neighbours_Å": {"H91": "O99 0.97", "O99": "H91 0.97, C100 1.34", "O101": "C100 1.19"}, "bader_charges_e": {"H91": 0.61, "O99": -1.14, "O101": -1.18}, "homo_lumo_gap_eV": {"r²SCAN+rVV10": 5.75, "HSE06-D3(BJ)": 7.22}}, {"state": "the products together on the surface", "bonded_neighbours_Å": {"Si74": "O63 1.62, O78 1.63, O90 1.65, O77 1.66", "O90": "Si72 1.63, Si74 1.65", "H91": "O99 0.98", "O99": "H91 0.98, C100 1.32", "O101": "C100 1.20"}, "bader_charges_e": {"Si74": 3.35, "O90": -1.66, "H91": 0.65, "O99": -1.17, "O101": -1.2}, "gap_eV": {"r²SCAN+rVV10": 5.03, "HSE06-D3(BJ)": 6.47}, "dipole_e_Å": -0.82}], "vibrations_at_its_top": {"method": "r²SCAN+rVV10, harmonic, with imaginary wavenumbers written as negative", "moving_atoms": "C2HF3O3Si", "zero_point_energy_less_the_reactants_eV": -0.07, "wavenumbers_per_cm": [1820, 1682, 1502, 1317, 1244, 1203, 1150, 1056, 864, 790, 766, 734, 690, 633, 582, 558, 520, 486, 421, 381, 334, 301, 261, 219, 175, 94, 60, 36, 25, -10]}, "positions_Å": {"the saddle": "O63 6.95 2.93 13.30; Si72 8.39 5.46 14.55; Si74 7.41 2.30 14.76; O77 6.19 1.15 14.81; O78 8.71 1.29 14.77; O90 8.47 3.88 14.94; H91 9.03 3.64 16.11; O99 9.10 3.30 17.18; C100 7.99 2.76 17.39; O101 7.11 2.51 16.52; C102 7.64 2.42 18.86; F103 7.33 3.57 19.47; F104 6.62 1.60 18.93; F105 8.70 1.89 19.45", "the surface after the step": "O63 6.95 2.85 13.10; Si72 8.24 5.42 14.65; Si74 7.46 2.40 14.56; O77 6.25 1.37 15.01; O78 8.73 1.39 14.70; O90 7.96 3.87 15.13"}, "notes_on_the_results": {"doubts": ["Another proposed path, which might be lower, came to nothing in DFT. The path has a hump, at which no saddle was found."]}}], "other_sorts_that_were_searched": [{"sort": "loss of its tail with a proton of the face's", "equation": "C₂F₃O₂* + H* → CHF₃ + CO₂*", "outcome": "The potential ranked it behind those above, so DFT didn't follow it."}], "rates": {"about": "Rates are by transition-state theory, from each named method's energies on r²SCAN+rVV10's structures, with a value for each temperature. The spread is the range of the methods' logarithms. rev-vdW-DF2 and optB88-vdW are close kin, so their agreement shows little. Gases are ideal, with their translation, rigid rotation, symmetry number and spin. Calculated vibrations are r²SCAN+rVV10's harmonic ones, of the whole molecule and of the surface's light atoms that it engages. A small imaginary one counts as real, and any under 50 cm⁻¹ is raised to that. Every site is taken to cover 0.2 nm², to match the calculated one, to ignore its neighbours and to trap each molecule that strikes it while it's empty. Desorption follows from that by detailed balance. “At once” marks a constant over kT/h, about 10¹³ s⁻¹, where this theory fails and no spread is given. A reaction's rate is how fast an unreacted site is converted for good, if that were its only reaction. A layer's group that leaves as a molecule counts as lost only once it's in the gas. Tunnelling, other conformers and a weakly bound molecule's free gliding are left out, so the spread isn't the whole error. These are single steps on an ideal face, and not rates of growth.", "celsius": [150, 250, 350, 450], "reactions": [{"equation": "C₂F₃O₂* + H* → CF₃COOH", "vibrations": "calculated", "over_its_transition_state": {"log10_prefactor_per_second_at_250_C": 12.2, "arrhenius_activation_energy_eV_at_250_C": {"r²SCAN+rVV10": 0.55, "rev-vdW-DF2": 0.41, "optB88-vdW": 0.47, "HSE06-D3(BJ)": 0.59, "ωB97M-V": 0.67}, "log10_rate_constant_per_second": {"rev-vdW-DF2": [7.4, 8.3, 8.9, 9.4], "optB88-vdW": [6.6, 7.7, 9.0], "HSE06-D3(BJ)": [5.2, 6.5, 7.5], "ωB97M-V": [4.3, 5.8, 7.6]}}, "desorption_of_its_by_product": {"log10_prefactor_per_second_at_250_C": 17.2, "arrhenius_activation_energy_eV_at_250_C": {"rev-vdW-DF2": 0.5, "optB88-vdW": 0.66, "HSE06-D3(BJ)": 0.48, "ωB97M-V": 0.6}, "log10_rate_constant_per_second": {"r²SCAN+rVV10": [9.6, 11.1, 12.1], "rev-vdW-DF2": [11.3, 12.4, "at once", "at once"], "optB88-vdW": [9.3, 10.8, 11.8, 12.5], "HSE06-D3(BJ)": [11.5, 12.6, "at once", "at once"], "ωB97M-V": [10.1, 11.4, 12.4, 13.0]}}, "log10_rate_per_site_per_second": {"rev-vdW-DF2": [5.5, 8.8, 9.4], "optB88-vdW": [3.5, 6.3, 8.0, 8.9], "HSE06-D3(BJ)": [2.6, 5.5, 7.2], "ωB97M-V": [2.0, 5.0, 6.7, 7.6]}}]}, "notes_on_the_results": {"doubts": ["The step C₂F₃O₂* + H* → CF₃COOH uses up a cell's 1 remaining acidic H, so by itself it can take at most 1 of its 5 molecules, and only thins the layer.", "The layer is crowded, in that its weakest molecule gains 0.3 eV less than a lone one in r²SCAN+rVV10. Any one molecule's loss can relieve that, so a fast loss may only thin the layer."]}, "run_times": ["r²SCAN+rVV10 relaxation, with the learned potential PET-MAD choosing the steps, 3 runs (118 to 126 atoms): 43 to 124 s each on 16 vCPUs (AMD EPYC, Intel Xeon).", "r²SCAN+rVV10 single point, with a search for lower electronic states, 7 runs (118 to 126 atoms): 60 to 193 s each on 16 vCPUs (AMD EPYC, Intel Xeon).", "search for the step's paths with the learned potential PET-MAD and D3(BJ), 2 runs (126 atoms): 4,098 to 6,244 s each on 32 vCPUs (AMD EPYC).", "r²SCAN+rVV10 search for saddles and their ends in the DFT code, with the learned potential PET-MAD choosing the steps (126 atoms): 5,473 s on 16 vCPUs (AMD EPYC).", "r²SCAN+rVV10 relaxation of a molecule in the DFT code, with the learned potential PET-MAD choosing the steps (8 atoms): 49 s on 8 vCPUs (Intel Xeon).", "r²SCAN+rVV10 single point of a molecule in the DFT code, with a search for lower electronic states (8 atoms): 51 s on 8 vCPUs (Intel Xeon).", "rev-vdW-DF2 single point of a molecule in the DFT code, with a search for lower electronic states (8 atoms): 53 s on 8 vCPUs (Intel Xeon).", "optB88-vdW single point of a molecule in the DFT code, with a search for lower electronic states (8 atoms): 53 s on 8 vCPUs (Intel Xeon).", "HSE06-D3(BJ) single point of a molecule in the DFT code, with a search for lower electronic states (8 atoms): 67 s on 8 vCPUs (Intel Xeon).", "ωB97M-V single point of a molecule in the DFT code, with a search for lower electronic states (8 atoms): 173 s on 8 vCPUs (Intel Xeon).", "rev-vdW-DF2 single point, with a search for lower electronic states, 2 runs (126 atoms): 87 to 126 s each on 16 vCPUs (AMD EPYC, Intel Xeon).", "optB88-vdW single point, with a search for lower electronic states, 2 runs (126 atoms): 44 to 51 s each on 16 vCPUs (AMD EPYC).", "HSE06-D3(BJ) single point, with a search for lower electronic states, 2 runs (126 atoms): 203 to 809 s each on 16 vCPUs (AMD EPYC, Intel Xeon).", "ωB97M-V single point, with a search for lower electronic states, 2 runs (126 atoms): 714 to 939 s each on 16 vCPUs (AMD EPYC, Intel Xeon).", "rev-vdW-DF2 single points on 2 structures in the DFT code, with a search for lower electronic states (126 atoms): 140 s on 16 vCPUs (AMD EPYC).", "optB88-vdW single points on 2 structures in the DFT code, with a search for lower electronic states (126 atoms): 135 s on 16 vCPUs (Intel Xeon).", "HSE06-D3(BJ) single points on 2 structures in the DFT code, with a search for lower electronic states (126 atoms): 487 s on 16 vCPUs (AMD EPYC).", "ωB97M-V single points on 2 structures in the DFT code, with a search for lower electronic states (126 atoms): 3,165 s on 16 vCPUs (Intel Xeon).", "r²SCAN+rVV10 force constants by finite differences in the DFT code, 5 runs (118 to 126 atoms): 154 to 2,780 s each on 16 vCPUs (AMD EPYC, Intel Xeon).", "r²SCAN+rVV10 force constants by finite differences in the DFT code (8 atoms): 319 s on 8 vCPUs (Intel Xeon)."]}